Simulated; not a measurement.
{"material": "Ta(110) on HfSiO₄(100) (zircon structure)", "family": "metal films on ceramics with which they would react", "design": {"metal": "Ta(110)", "substrate": "HfSiO4(100)"}, "interface": "Ta(110) on HfSiO₄(100) (zircon structure)", "metal_structure": "bcc", "model": "A clean film on a clean face, at 0 K. It is strained to a common cell with at least six of its atoms to a layer, and never to a smaller one or a multiple of that, even where the two lattices match, so it usually meets the face at many different sites. The work of adhesion is the work to part them, or twice the metal's surface energy if that is less. The contact angle follows from it by the Young–Dupré equation.", "method": "r²SCAN+rVV10 with PAW at 450 eV, in the DFT code. The learned potential PET-MAD searched for the face's reconstruction and the film's placing, and DFT relaxed the lowest that it found, with the ceramic's lower half held and the film's outer layers rigid. There is no dipole correction. Each material's crystal and surface energy, and an insulator's band edges, were calculated once beforehand, and aren't among this design's timed runs.", "check_against_measurements": {"summary": "This method failed its check. On 45 pairs that would react, changes in the work of adhesion were 1.3 J/m² from those of liquid drops, mostly read at second hand, where 0.45 was allowed and predicting none gives 0.94. Under half of the large changes had the right sign. The drops' works were divided by 0.78, for temperature. A real drop lies on the products of its reaction, while this film lies on the unreacted crystal. The angle was not scored, and the height and any barrier are unchecked.", "properties": {}}, "work_of_adhesion_J_per_m2": 1.77, "work_to_part_J_per_m2": 1.77, "work_to_part_before_sides_relax_J_per_m2": 2.44, "work_to_part_by_PET_MAD_J_per_m2": 1.29, "given_back_as_sides_relax_J_per_m2": {"film": 0.1, "ceramic": 0.57}, "contact_angle_degrees": 112, "metal_surface_energy_J_per_m2": 2.86, "ceramic_surface_energy_mean_of_both_faces_J_per_m2": 1.37, "first_layer_above_highest_ceramic_atom_angstrom": 1.82, "first_layer_to_nearest_ceramic_atom": {"Ta–O": {"least_angstrom": 2.03, "mean_angstrom": 2.71, "film_atoms": 10, "film_atoms_near_the_least": 5, "near_means_within_angstrom": 0.35}, "Ta–Hf": {"least_angstrom": 3.36, "mean_angstrom": 3.54, "film_atoms": 10, "film_atoms_near_the_least": 9, "near_means_within_angstrom": 0.35}, "Ta–Si": {"least_angstrom": 3.45, "mean_angstrom": 3.64, "film_atoms": 10, "film_atoms_near_the_least": 9, "near_means_within_angstrom": 0.35}}, "in_the_top_angstrom_of_a_cell_of_the_bare_face": "2 O", "area_angstrom2": 78.3, "film_principal_strains": [0.0617, -0.0392], "angle_as_laid_between_film_shortest_in_plane_bond_and_face_shortest_repeat_degrees": 0.0, "k_mesh": [4, 2, 1], "electron_barrier_with_HSE06_edges_eV": 2.45, "ceramic_HSE06_gap_on_its_mesh_eV": 7.3, "barrier_range_over_the_middle_atoms_eV": 0.46, "barrier_definition": "The bulk's HSE06 conduction edge, lined up on the electrostatic potential at the slab's middle atoms, less the slab's r²SCAN+rVV10 Fermi level. The range is the span of those atoms' line-ups. That span is between single sites of a thin, relaxed slab, and isn't the mean's error. In 173 test designs the innermost atoms alone moved the mean by at most about 0.25 eV.", "bulk_HSE06_and_r2SCAN_edges_seconds_on_16_CPUs": 36, "structure_relaxed_by_PET_MAD": {"cell_angstrom": [[5.964, 0.0, 0.0], [0.0, 13.133, 0.0], [0.0, 0.0, 28.865]], "elements": ["O", "O", "O", "O", "Hf", "Hf", "Si", "Si", "O", "O", "O", "O", "Hf", "Hf", "Si", "Si", "O", "O", "O", "O", "O", "O", "O", "O", "O", "O", "O", "O", "Hf", "Hf", "Si", "Si", "O", "O", "O", "O", "Hf", "Hf", "Si", "Si", "O", "O", "O", "O", "O", "O", "O", "O", "O", "O", "O", "O", "Hf", "Hf", "O", "O", "Si", "Si", "O", "O", "Hf", "Hf", "Si", "Si", "O", "O", "O", "O", "O", "O", "O", "O", "Ta", "Ta", "Ta", "Ta", "Ta", "Ta", "Ta", "Ta", "Ta", "Ta", "Ta", "Ta", "Ta", "Ta", "Ta", "Ta", "Ta", "Ta", "Ta", "Ta", "Ta", "Ta", "Ta", "Ta", "Ta", "Ta", "Ta", "Ta", "Ta", "Ta", "Ta", "Ta", "Ta", "Ta", "Ta", "Ta", "Ta", "Ta", "Ta", "Ta"], "positions_angstrom": [[2.48, 1.641, 5.5], [2.48, 8.208, 5.5], [3.483, 4.925, 5.5], [3.483, 11.491, 5.5], [5.156, 4.925, 6.723], [5.156, 11.491, 6.723], [3.689, 1.642, 6.557], [3.689, 8.208, 6.557], [4.838, 2.825, 6.553], [4.838, 9.391, 6.553], [4.838, 0.458, 6.553], [4.838, 7.025, 6.553], [0.808, 1.642, 6.723], [0.808, 8.208, 6.723], [2.274, 4.925, 6.557], [2.274, 11.491, 6.557], [1.126, 6.108, 6.553], [1.126, 12.674, 6.553], [1.126, 3.742, 6.553], [1.126, 10.308, 6.553], [2.705, 1.642, 7.901], [2.705, 8.208, 7.901], [3.259, 4.925, 7.901], [3.259, 11.492, 7.901], [5.618, 4.925, 8.747], [5.618, 11.492, 8.747], [0.346, 1.642, 8.747], [0.346, 8.208, 8.747], [2.237, 1.642, 9.956], [2.237, 8.208, 9.956], [0.746, 4.925, 9.956], [0.746, 11.492, 9.956], [1.82, 6.139, 9.956], [1.82, 12.706, 9.956], [1.82, 3.711, 9.956], [1.82, 10.277, 9.956], [3.728, 4.925, 9.956], [3.728, 11.492, 9.956], [5.219, 1.642, 9.956], [5.219, 8.208, 9.956], [4.144, 2.856, 9.956], [4.144, 9.423, 9.956], [4.144, 0.427, 9.956], [4.144, 6.994, 9.956], [5.655, 4.897, 11.2], [5.667, 11.466, 11.216], [0.298, 1.671, 11.216], [0.309, 8.238, 11.2], [2.66, 1.702, 12.098], [2.635, 8.269, 12.015], [3.331, 4.866, 12.017], [3.301, 11.439, 12.096], [5.219, 4.944, 13.253], [5.231, 11.508, 13.276], [4.787, 2.844, 13.568], [4.79, 9.438, 13.264], [3.718, 1.634, 13.312], [3.738, 8.211, 13.186], [4.794, 0.432, 13.191], [4.823, 7.016, 13.175], [0.732, 1.63, 13.277], [0.745, 8.198, 13.25], [2.226, 4.926, 13.188], [2.247, 11.503, 13.314], [1.144, 6.124, 13.171], [1.172, 12.707, 13.201], [1.174, 3.701, 13.267], [1.177, 10.292, 13.554], [2.631, 1.542, 14.544], [2.635, 8.108, 14.367], [3.331, 5.038, 14.367], [3.34, 11.59, 14.541], [4.145, 10.552, 16.357], [5.364, 7.832, 16.492], [0.956, 10.466, 16.276], [2.283, 7.844, 16.34], [3.689, 5.288, 16.34], [5.023, 2.656, 16.272], [6.573, 5.282, 16.492], [1.829, 2.574, 16.358], [2.992, 13.13, 16.264], [5.974, 13.129, 16.462], [5.042, 11.82, 18.654], [6.251, 9.205, 18.66], [2.067, 11.812, 18.578], [3.271, 9.198, 18.659], [4.49, 6.571, 18.731], [5.691, 3.923, 18.663], [1.484, 6.558, 18.727], [2.706, 3.934, 18.661], [3.915, 1.32, 18.579], [0.937, 1.312, 18.653], [4.18, 10.507, 21.035], [5.372, 7.88, 21.035], [1.198, 10.507, 21.035], [2.39, 7.88, 21.035], [3.583, 5.253, 21.035], [4.776, 2.627, 21.035], [6.565, 5.253, 21.035], [1.794, 2.627, 21.035], [2.987, 13.133, 21.035], [5.969, 13.133, 21.035], [5.074, 11.82, 23.365], [6.267, 9.193, 23.365], [2.092, 11.82, 23.365], [3.285, 9.193, 23.365], [4.478, 6.567, 23.365], [5.671, 3.94, 23.365], [1.496, 6.567, 23.365], [2.688, 3.94, 23.365], [3.881, 1.313, 23.365], [0.899, 1.313, 23.365]]}, "structure_relaxed_by_DFT": {"cell_angstrom": [[5.964, 0.0, 0.0], [0.0, 13.133, 0.0], [0.0, 0.0, 28.865]], "elements": ["O", "O", "O", "O", "Hf", "Hf", "Si", "Si", "O", "O", "O", "O", "Hf", "Hf", "Si", "Si", "O", "O", "O", "O", "O", "O", "O", "O", "O", "O", "O", "O", "Hf", "Hf", "Si", "Si", "O", "O", "O", "O", "Hf", "Hf", "Si", "Si", "O", "O", "O", "O", "O", "O", "O", "O", "O", "O", "O", "O", "Hf", "Hf", "O", "O", "Si", "Si", "O", "O", "Hf", "Hf", "Si", "Si", "O", "O", "O", "O", "O", "O", "O", "O", "Ta", "Ta", "Ta", "Ta", "Ta", "Ta", "Ta", "Ta", "Ta", "Ta", "Ta", "Ta", "Ta", "Ta", "Ta", "Ta", "Ta", "Ta", "Ta", "Ta", "Ta", "Ta", "Ta", "Ta", "Ta", "Ta", "Ta", "Ta", "Ta", "Ta", "Ta", "Ta", "Ta", "Ta", "Ta", "Ta", "Ta", "Ta", "Ta", "Ta"], "positions_angstrom": [[2.48, 1.641, 5.5], [2.48, 8.208, 5.5], [3.483, 4.925, 5.5], [3.483, 11.491, 5.5], [5.156, 4.925, 6.723], [5.156, 11.491, 6.723], [3.689, 1.642, 6.557], [3.689, 8.208, 6.557], [4.838, 2.825, 6.553], [4.838, 9.391, 6.553], [4.838, 0.458, 6.553], [4.838, 7.025, 6.553], [0.808, 1.642, 6.723], [0.808, 8.208, 6.723], [2.274, 4.925, 6.557], [2.274, 11.491, 6.557], [1.126, 6.108, 6.553], [1.126, 12.674, 6.553], [1.126, 3.742, 6.553], [1.126, 10.308, 6.553], [2.705, 1.642, 7.901], [2.705, 8.208, 7.901], [3.259, 4.925, 7.901], [3.259, 11.492, 7.901], [5.618, 4.925, 8.747], [5.618, 11.492, 8.747], [0.346, 1.642, 8.747], [0.346, 8.208, 8.747], [2.237, 1.642, 9.956], [2.237, 8.208, 9.956], [0.746, 4.925, 9.956], [0.746, 11.492, 9.956], [1.82, 6.139, 9.956], [1.82, 12.706, 9.956], [1.82, 3.711, 9.956], [1.82, 10.277, 9.956], [3.728, 4.925, 9.956], [3.728, 11.492, 9.956], [5.219, 1.642, 9.956], [5.219, 8.208, 9.956], [4.144, 2.856, 9.956], [4.144, 9.423, 9.956], [4.144, 0.427, 9.956], [4.144, 6.994, 9.956], [5.641, 4.91, 11.175], [5.649, 11.48, 11.182], [0.316, 1.653, 11.181], [0.324, 8.223, 11.175], [2.651, 1.656, 12.057], [2.638, 8.222, 11.99], [3.326, 4.91, 11.99], [3.314, 11.475, 12.057], [5.21, 4.94, 13.274], [5.234, 11.498, 13.268], [4.788, 2.847, 13.353], [4.792, 9.45, 13.187], [3.724, 1.623, 13.261], [3.745, 8.223, 13.158], [4.794, 0.409, 13.185], [4.81, 7.012, 13.172], [0.732, 1.633, 13.269], [0.755, 8.191, 13.274], [2.22, 4.908, 13.158], [2.242, 11.507, 13.262], [1.155, 6.119, 13.172], [1.172, 12.722, 13.188], [1.173, 3.681, 13.186], [1.178, 10.285, 13.352], [2.654, 1.579, 14.516], [2.653, 8.212, 14.36], [3.311, 4.919, 14.361], [3.313, 11.549, 14.516], [4.18, 10.535, 16.314], [5.373, 7.84, 16.416], [0.981, 10.482, 16.312], [2.27, 7.805, 16.317], [3.702, 5.324, 16.318], [4.991, 2.646, 16.31], [6.561, 5.289, 16.414], [1.792, 2.593, 16.315], [2.987, 13.13, 16.219], [5.967, 13.131, 16.39], [5.055, 11.813, 18.597], [6.257, 9.203, 18.607], [2.076, 11.825, 18.541], [3.263, 9.189, 18.595], [4.479, 6.573, 18.68], [5.679, 3.924, 18.606], [1.492, 6.555, 18.679], [2.709, 3.939, 18.594], [3.896, 1.302, 18.54], [0.917, 1.314, 18.597], [4.179, 10.503, 20.922], [5.372, 7.877, 20.922], [1.197, 10.503, 20.922], [2.39, 7.877, 20.922], [3.582, 5.25, 20.922], [4.775, 2.623, 20.922], [6.564, 5.25, 20.922], [1.793, 2.623, 20.922], [2.986, 13.13, 20.922], [5.968, 13.13, 20.922], [5.074, 11.817, 23.253], [6.266, 9.19, 23.253], [2.091, 11.817, 23.253], [3.284, 9.19, 23.253], [4.477, 6.563, 23.253], [5.67, 3.937, 23.253], [1.495, 6.563, 23.253], [2.688, 3.937, 23.253], [3.881, 1.31, 23.253], [0.899, 1.31, 23.253]]}, "notes_on_the_results": {"warnings": ["By PET-MAD's energies of known phases, these two would react, by 0.14 eV an atom. This is their contact before any new phase has grown."]}, "run_times": ["search of a film's placings with PET-MAD (112 atoms): 71 s on 16 vCPUs (AMD EPYC).", "r²SCAN+rVV10 relaxation of a slab, 5 runs (40 to 112 atoms): 28 to 384 s each on 16 vCPUs (AMD EPYC).", "r²SCAN+rVV10 levels of a slab (112 atoms): 113 s on 16 vCPUs (Intel Xeon)."]}